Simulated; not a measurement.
{"material": "amorphous SiO₂/largely crystalline HfO₂ with an oxide layer of 50% Ce and 50% Ga", "family": "dipole layers between amorphous silica and largely crystalline hafnia", "design": {"dopant": "Ce", "codopant": "Ga", "share": 50}, "added_cations_1e14_per_cm2": {"Ce": 3.63, "Ga": 3.63}, "method": "Learned potentials made this structure. NEP89 quenched the two films, and PET-MAD relaxed them, and then, with every mass set to 25 u, melted the middle of the stack at 5000 K, held it at 3200 K for 4.5 ps, cooled it to 1400 K in 9 ps and then to 100 K, and relaxed it. r²SCAN at 500 eV (PAW, Γ point, dipole correction) then relaxed it for up to 12 steps, towards 0.12 eV/Å. Atoms tagged 0 stayed where the potentials put them, and those tagged 2 moved as one body. The undoped stacks' and crystalline oxides' values were calculated beforehand in the DFT code, with the same PAW files. A threshold shift is the vacuum step of a blank, which is the same stack with a layer of HfO₂, less this stack's.", "check_against_measurements": "This method missed its check: for six elements, differences between mean shifts were 0.32 V off, where 0.25 was allowed and predicting no change gives 0.44. That supports a large change's direction, and not its size. The other quantities are unchecked. No measured shift was compared for Ce. No measured shift was compared for Ga.", "limits": "There is no silicon channel, gate metal or fixed charge, and the layer was put at the interface by hand. The potentials have no explicit long-range electrostatics. PET-MAD's energies favour large dipoles more than r²SCAN's do, so it probably exaggerates differences between layers. The slab's free faces can set its gap. The melt's height is fixed by an assumed volume for each oxide, which the added thickness mostly repeats.", "note": "This is one small glass. Its step scatters from glass to glass by 0.6 to 1.2 V, depending on the layer, so only the mean of many is a prediction. A state's shares are as the DFT code divides it among the atoms, and another division would give other shares.", "zero_of_the_shifts": "The blank only adds HfO₂ to HfO₂, which should shift nothing, yet its vacuum step lies 0.26 ± 0.05 V from that of the stack with no layer, for an unknown cause. So the zero of these shifts is unsure by about that much, and those from the blank were mostly more negative than the measured ones. This layer's mean shift is negative from the blank and positive from the stack with no layer, so the calculation doesn't show which way it moves a threshold.", "threshold_shift_of_all_cells_V": {"mean": -0.253, "standard_error": 0.059, "cells": 126, "mean_from_the_stack_with_no_layer": 0.024}, "r2SCAN": {"vacuum_step_hafnia_less_silica_eV": -1.008, "slab_gap_eV": 0.954, "highest_filled_state_shares": {"Si": 0.0, "O": 0.95, "Hf": 0.05, "Ga": 0.0, "Ce": 0.0}, "lowest_empty_state_shares": {"Si": 0.0, "O": 0.04, "Hf": 0.0, "Ga": 0.0, "Ce": 0.96}, "threshold_shift_V": -0.77, "largest_force_left_eV_per_angstrom": 0.108, "dopants": {"Ce": {"effective_coordination_number": 5.19, "oxygen_bond_angstrom": 2.246, "share_of_its_oxygens_on_Si": 0.5, "share_of_its_oxygens_on_Hf": 0.64}, "Ga": {"effective_coordination_number": 4.04, "oxygen_bond_angstrom": 1.845, "share_of_its_oxygens_on_Si": 0.53, "share_of_its_oxygens_on_Hf": 0.47}}, "Si_O_Si_bridges": 38, "oxygens_on_one_Si": 20, "O_O_bonds": 0}, "structure_from_the_learned_potentials": {"cell_angstrom": [10.5, 10.5, 29.0], "elements": "Si O O Si O O O O O O O O O O Si O O O O Si O Si O Si O O O Si O O Si O Si Si O O O O O Si O O Si Si Si Si Si O O O O O O Si Si O O O Si Si Si Si O O O O O O Si Si O O O O O Hf O O Hf Hf O O O Hf Hf O Hf O Hf O O Hf O O O O O O O O O O Hf Hf O Hf O Hf Hf Hf O O Hf O O O O O O O O Hf O O O O O O Hf O O Hf O Hf Hf O Hf O Hf Hf Hf O O O O O Ga O O O O Ce O Ga O O O Ga O Ga Ce O O Ce Ce O", "tags": "0110000011001011011111110101001001100110111010111110011011000011000001101222211212122212221112222212212111211111211122111211212112221111222121221111111111111111111111", "positions_angstrom": [[5.218, 5.362, 7.982], [9.141, 5.357, 12.157], [8.762, 6.688, 9.615], [4.324, 3.213, 6.094], [1.137, 1.319, 5.909], [6.629, 0.207, 6.112], [0.399, 10.289, 8.064], [4.559, 6.758, 7.424], [3.204, 3.167, 10.236], [8.793, 2.427, 15.847], [2.836, 3.386, 5.452], [2.194, 7.564, 6.639], [0.695, 8.632, 10.213], [7.838, 1.337, 8.229], [2.147, 2.349, 9.265], [8.135, 4.132, 9.67], [4.456, 1.588, 6.222], [8.739, 9.317, 9.031], [6.693, 6.226, 11.666], [0.23, 4.357, 18.484], [5.192, 5.62, 9.591], [3.901, 10.252, 9.18], [2.785, 0.886, 9.035], [4.066, 3.097, 11.608], [0.028, 6.51, 5.491], [7.132, 3.014, 13.651], [10.154, 7.907, 7.644], [0.416, 8.116, 11.766], [5.563, 3.87, 5.218], [4.366, 4.037, 7.516], [10.33, 1.648, 11.266], [4.326, 9.26, 6.271], [7.028, 4.199, 5.919], [9.26, 5.222, 9.152], [7.033, 6.879, 20.109], [3.38, 8.829, 8.636], [7.637, 2.713, 6.128], [4.378, 10.17, 10.714], [2.58, 9.661, 14.972], [1.472, 2.885, 6.188], [3.338, 2.79, 13.028], [6.947, 0.273, 10.434], [5.867, 10.356, 14.395], [0.607, 7.782, 6.321], [0.214, 5.134, 11.676], [0.201, 0.11, 6.442], [7.389, 2.23, 15.035], [5.337, 2.061, 11.378], [9.276, 4.866, 17.936], [1.372, 1.62, 15.004], [0.985, 4.085, 12.604], [1.792, 2.91, 7.78], [9.182, 0.542, 6.131], [5.152, 5.992, 11.201], [8.224, 0.279, 9.456], [9.522, 5.233, 7.541], [4.9, 4.48, 11.858], [0.844, 2.255, 10.183], [10.381, 8.952, 8.877], [7.81, 1.194, 6.627], [5.103, 0.162, 6.664], [3.623, 8.076, 7.21], [1.318, 8.882, 12.868], [9.464, 0.616, 10.437], [5.194, 0.178, 8.271], [0.514, 9.245, 5.607], [6.644, 5.122, 7.214], [0.252, 3.848, 5.715], [9.777, 5.136, 5.953], [5.65, 0.445, 11.338], [9.265, 2.659, 11.904], [8.309, 4.967, 5.232], [1.507, 5.385, 18.294], [5.423, 8.495, 21.958], [5.424, 5.776, 21.773], [1.927, 7.03, 23.355], [1.926, 5.777, 21.773], [3.356, 2.764, 16.491], [4.348, 8.783, 18.379], [5.421, 1.775, 23.347], [5.138, 3.18, 18.667], [3.672, 0.482, 23.711], [3.684, 4.561, 20.118], [7.172, 9.613, 22.244], [0.174, 4.368, 22.261], [1.921, 3.25, 21.965], [3.17, 0.768, 16.142], [7.17, 2.922, 23.781], [8.92, 1.775, 23.349], [8.923, 3.253, 21.968], [9.194, 10.286, 17.761], [6.249, 7.193, 16.211], [9.315, 2.178, 18.513], [7.172, 8.177, 23.777], [1.917, 0.526, 21.76], [8.927, 5.781, 21.78], [8.92, 0.528, 21.76], [1.925, 8.497, 21.957], [7.327, 9.752, 20.135], [0.171, 2.922, 23.782], [5.422, 0.524, 21.759], [7.306, 4.418, 20.03], [3.673, 4.365, 22.254], [1.953, 10.49, 19.416], [3.794, 5.172, 17.222], [10.277, 1.342, 16.785], [3.675, 8.178, 23.776], [9.57, 8.517, 16.667], [3.01, 3.669, 18.399], [2.338, 6.826, 17.078], [6.457, 5.671, 17.669], [4.421, 7.156, 19.391], [5.424, 7.029, 23.356], [4.108, 7.806, 16.596], [3.846, 9.939, 20.104], [4.427, 0.349, 17.794], [7.17, 0.48, 23.716], [3.676, 5.733, 23.728], [6.3, 2.977, 16.03], [0.122, 10.116, 20.094], [2.972, 1.861, 19.495], [3.674, 9.613, 22.24], [6.317, 8.627, 17.718], [4.169, 7.029, 11.917], [7.174, 5.734, 23.734], [2.306, 8.647, 18.349], [8.924, 8.5, 21.966], [6.963, 1.564, 19.282], [8.751, 5.886, 19.704], [5.424, 3.249, 21.962], [0.181, 5.734, 23.737], [1.92, 1.775, 23.348], [0.959, 3.088, 17.789], [5.414, 5.526, 19.576], [4.965, 1.303, 19.588], [0.722, 1.074, 12.541], [0.175, 9.615, 22.242], [0.168, 0.48, 23.717], [8.926, 7.032, 23.362], [8.8, 0.593, 19.622], [7.173, 4.367, 22.259], [5.376, 6.019, 14.77], [3.671, 2.923, 23.777], [0.178, 8.178, 23.776], [0.617, 7.419, 16.383], [5.651, 8.798, 14.781], [7.438, 8.311, 19.092], [10.176, 10.122, 15.439], [5.904, 10.337, 12.774], [7.216, 0.608, 14.921], [0.94, 6.579, 11.866], [7.513, 3.76, 11.678], [9.098, 7.631, 18.598], [1.529, 2.569, 13.4], [2.677, 6.201, 15.022], [0.124, 4.877, 10.046], [1.529, 0.551, 17.524], [0.977, 10.224, 14.122], [8.108, 7.607, 15.788], [8.346, 6.926, 11.363], [4.377, 4.268, 15.288], [9.326, 8.258, 12.069], [10.405, 4.517, 20.086], [3.572, 7.742, 13.981], [7.361, 3.331, 17.958], [4.684, 0.833, 14.881]]}, "structure_after_r2SCAN": {"cell_angstrom": [10.5, 10.5, 29.0], "elements": "Si O O Si O O O O O O O O O O Si O O O O Si O Si O Si O O O Si O O Si O Si Si O O O O O Si O O Si Si Si Si Si O O O O O O Si Si O O O Si Si Si Si O O O O O O Si Si O O O O O Hf O O Hf Hf O O O Hf Hf O Hf O Hf O O Hf O O O O O O O O O O Hf Hf O Hf O Hf Hf Hf O O Hf O O O O O O O O Hf O O O O O O Hf O O Hf O Hf Hf O Hf O Hf Hf Hf O O O O O Ga O O O O Ce O Ga O O O Ga O Ga Ce O O Ce Ce O", "tags": "0110000011001011011111110101001001100110111010111110011011000011000001101222211212122212221112222212212111211111211122111211212112221111222121221111111111111111111111", "positions_angstrom": [[5.218, 5.362, 7.982], [9.162, 5.407, 12.131], [8.749, 6.7, 9.611], [4.324, 3.213, 6.094], [1.137, 1.319, 5.909], [6.629, 0.207, 6.112], [0.399, 10.289, 8.064], [4.559, 6.758, 7.424], [3.2, 3.231, 10.175], [8.778, 2.566, 15.614], [2.836, 3.386, 5.452], [2.194, 7.564, 6.639], [0.734, 8.655, 10.182], [7.838, 1.337, 8.229], [2.154, 2.362, 9.247], [8.163, 4.127, 9.605], [4.456, 1.588, 6.222], [8.758, 9.314, 9.055], [6.712, 6.26, 11.653], [0.167, 4.487, 18.196], [5.242, 5.614, 9.582], [3.895, 10.256, 9.174], [2.781, 0.892, 9.049], [4.094, 3.139, 11.519], [0.028, 6.51, 5.491], [7.06, 2.922, 13.44], [10.154, 7.907, 7.644], [0.442, 8.14, 11.717], [5.563, 3.87, 5.218], [4.366, 4.037, 7.516], [10.323, 1.708, 11.22], [4.326, 9.26, 6.271], [7.028, 4.199, 5.919], [9.272, 5.251, 9.135], [6.985, 7.029, 19.752], [3.38, 8.829, 8.636], [7.637, 2.713, 6.128], [4.365, 10.192, 10.719], [2.587, 9.805, 14.811], [1.472, 2.885, 6.188], [3.357, 2.784, 12.909], [6.914, 0.213, 10.336], [5.868, 10.462, 14.279], [0.607, 7.782, 6.321], [0.225, 5.184, 11.638], [0.201, 0.11, 6.442], [7.362, 2.28, 14.878], [5.356, 2.118, 11.213], [9.226, 5.02, 17.647], [1.356, 1.748, 14.891], [1.04, 4.179, 12.57], [1.792, 2.91, 7.78], [9.182, 0.542, 6.131], [5.178, 6.028, 11.174], [8.227, 0.278, 9.436], [9.522, 5.233, 7.541], [4.901, 4.524, 11.834], [0.829, 2.299, 10.13], [10.381, 8.952, 8.877], [7.81, 1.194, 6.627], [5.103, 0.162, 6.664], [3.623, 8.076, 7.21], [1.379, 8.92, 12.774], [9.412, 0.676, 10.45], [5.194, 0.178, 8.271], [0.514, 9.245, 5.607], [6.644, 5.122, 7.214], [0.252, 3.848, 5.715], [9.777, 5.136, 5.953], [5.66, 0.502, 11.248], [9.337, 2.759, 11.906], [8.309, 4.967, 5.232], [1.441, 5.523, 18.039], [5.37, 8.652, 21.657], [5.372, 5.933, 21.473], [1.874, 7.188, 23.055], [1.873, 5.934, 21.473], [3.342, 2.93, 16.272], [4.356, 8.929, 18.104], [5.368, 1.932, 23.046], [5.1, 3.335, 18.416], [3.619, 0.639, 23.411], [3.632, 4.711, 19.846], [7.12, 9.77, 21.943], [0.121, 4.525, 21.96], [1.868, 3.407, 21.664], [3.156, 0.929, 15.955], [7.117, 3.08, 23.48], [8.867, 1.932, 23.049], [8.87, 3.411, 21.668], [9.161, 10.42, 17.491], [6.274, 7.329, 15.934], [9.311, 2.324, 18.273], [7.119, 8.334, 23.477], [1.864, 0.684, 21.46], [8.874, 5.938, 21.479], [8.867, 0.685, 21.46], [1.872, 8.654, 21.656], [7.25, 9.916, 19.822], [0.118, 3.079, 23.482], [5.369, 0.681, 21.459], [7.259, 4.593, 19.733], [3.62, 4.522, 21.953], [1.919, 10.61, 19.183], [3.784, 5.332, 17.08], [10.273, 1.479, 16.547], [3.622, 8.336, 23.476], [9.568, 8.649, 16.388], [2.943, 3.791, 18.184], [2.302, 6.988, 16.912], [6.41, 5.761, 17.321], [4.348, 7.297, 19.107], [5.371, 7.186, 23.056], [4.08, 7.92, 16.341], [3.83, 10.072, 19.819], [4.442, 0.495, 17.546], [7.117, 0.638, 23.416], [3.624, 5.891, 23.428], [6.275, 3.097, 15.815], [0.073, 10.24, 19.807], [2.95, 1.992, 19.236], [3.621, 9.771, 21.939], [6.309, 8.758, 17.417], [4.179, 7.092, 11.815], [7.121, 5.891, 23.433], [2.294, 8.79, 18.082], [8.871, 8.657, 21.665], [6.945, 1.749, 19.052], [8.723, 6.049, 19.425], [5.371, 3.406, 21.661], [0.128, 5.892, 23.436], [1.867, 1.932, 23.048], [0.918, 3.235, 17.493], [5.349, 5.672, 19.258], [4.951, 1.457, 19.346], [0.774, 1.114, 12.441], [0.122, 9.772, 21.941], [0.116, 0.638, 23.416], [8.873, 7.189, 23.061], [8.769, 0.738, 19.34], [7.12, 4.525, 21.958], [5.369, 6.151, 14.507], [3.618, 3.08, 23.477], [0.125, 8.335, 23.475], [0.642, 7.589, 16.089], [5.614, 8.898, 14.584], [7.446, 8.48, 18.789], [10.152, 10.258, 15.192], [6.031, 10.482, 12.683], [7.197, 0.654, 14.917], [0.971, 6.617, 11.817], [7.537, 3.812, 11.586], [9.103, 7.784, 18.318], [1.555, 2.643, 13.294], [2.698, 6.273, 14.849], [0.138, 4.917, 10.017], [1.505, 0.683, 17.314], [0.993, 10.32, 13.946], [8.126, 7.72, 15.495], [8.366, 6.972, 11.358], [4.397, 4.451, 15.175], [9.365, 8.303, 12.046], [10.35, 4.644, 19.793], [3.511, 7.868, 13.832], [7.342, 3.482, 17.729], [4.673, 0.944, 14.696]]}, "run_times": ["melt and quench of 2 cells with the learned potential PET-MAD, 64 runs (166 atoms): 2,570 to 5,156 s each on 4 vCPUs (AMD EPYC, Intel Xeon).", "r²SCAN relaxation, 128 runs (166 atoms): 388 to 4,850 s each on 16 vCPUs (AMD EPYC, Intel Xeon).", "HSE06 single point, 4 runs (166 atoms): 879 to 1,239 s each on 16 vCPUs (AMD EPYC, Intel Xeon)."]}